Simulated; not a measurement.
{"formula": "Hf2GaN", "space_group": "P6_3/mmc", "property": "relaxed structure and formation energy", "method": {"name": "r²SCAN", "program": "dft", "known_error": "On compounds other than oxides and halides in our tests, it missed measured formation enthalpies by 0.06 eV per atom and volumes by 1.6% on average. Its competing phases and elements may have used any of our builds. Put on one zero, their energies agreed within 0.13 meV per atom in nine of ten, but about one magnetic run in fifty ended in another state."}, "notes": ["A learned potential took the relaxation's first steps, and DFT finished it. No distortion of lower symmetry was looked for, except any that an order of spins or orbitals brings, so the crystal may be unstable against one.", "The values with spin–orbit coupling rest on a further run, with no atom moved. All the others leave it out.", "The hull is built from a list of measured and predicted phases of these elements, in the same method. Most of those were relaxed by a learned potential and then loosely by DFT, which in a few left the potential's cell as it was.", "In our tests the cohesive energies of 22 transition metals missed by 0.4 eV per atom on average, and a compound carries its elements' errors in proportion.", "The states at the Fermi level are averaged over about 0.1 eV.", "The formation energy is relative to hcp Hf, α-Ga and N₂ molecules.", "Our list of phases has no other structure of this formula, so none was compared."], "values": {"formation_energy_eV_per_atom": -1.215, "energy_above_hull_meV_per_atom": 46, "cohesive_energy_eV_per_atom": 6.3, "band_gap_eV": 0.0, "states_at_fermi_level_per_eV_per_atom": 0.29, "unenhanced_sommerfeld_coefficient_mJ_per_K2_per_mol_of_atoms": 0.68, "density_g_per_cm3": 11.9, "volume_Å3_per_atom": 15.37, "magnetic_order": "none", "formation_energy_with_spin_orbit_eV_per_atom": -1.216, "band_gap_with_spin_orbit_eV": 0.0, "states_at_fermi_level_with_spin_orbit_per_eV_per_atom": 0.28, "dimensions_of_bonding": 3, "is_polar": false, "nearest_neighbours_Å": {"Hf–N": 2.24, "Hf–Ga": 2.87}, "neighbours": {"Hf": "3 N at 2.24 Å, 3 Ga at 2.87 Å and 9 Hf (3 at 3.13 and 6 at 3.20 Å)", "Ga": "6 Hf at 2.87 Å and 6 Ga at 3.20 Å [anticuboctahedron]", "N": "6 Hf at 2.24 Å [NHf₆ octahedron]"}, "lowest_mixture_of_other_formulas": [{"formula": "HfGa", "space_group": "I4_1/amd", "share_of_atoms": 0.5, "formation_energy_eV_per_atom": -0.604, "structure_is_by_analogy": true}, {"formula": "HfN", "space_group": "P6_3/mmc", "share_of_atoms": 0.5, "formation_energy_eV_per_atom": -1.918, "structure_is_from": "OQMD"}], "energy_above_that_mixture_meV_per_atom": 46}, "structure": {"cell": {"a": 3.205, "c": 13.829}, "sites": [["Hf", "4f", "1/3", "2/3", 0.5914], ["Ga", "2c", "1/3", "2/3", 0.25], ["N", "2a", 0, 0, 0]], "relaxed_in": "r²SCAN", "before_relaxation": {"source": "a calculated one, made by putting other elements into a structure from the Materials Project or the Crystallography Open Database and relaxing it with the learned potential PET-OMat", "space_group": "P6_3/mmc", "cell": {"a": 3.211, "c": 13.965}, "sites": [["Hf", "4f", "1/3", "2/3", 0.5905], ["Ga", "2c", "1/3", "2/3", 0.25], ["N", "2a", 0, 0, 0]]}}, "notes_on_the_results": {"notes": ["Through its 3 N, Hf shares edges with 3 Hf, and corners with 9 Hf (Hf–N–Hf 91 to 180°). That count leaves out Ga.", "The HfGa in the mixture lies 29 meV per atom below a measured form, which is in space group Pbcm (COD 1522450).", "The HfN in the mixture lies 39 meV per atom below a measured form, which is in space group Fm-3m (COD 1539063).", "The relaxed crystal is itself among the listed phases, one built by analogy with a form of Ti₂GaN.", "No lower state came from starting with parallel spins.", "Its electrons could fill whole bands, but these overlap the next by at least 1.63 eV."]}, "run_times": {"relaxation_and_ground_state": ["The learned potential PET-MAD, first guess at the structure, which DFT may not use (8 atoms): 10 s on 4 vCPUs (AMD EPYC).", "r²SCAN single point, 5 runs (8 atoms): from 6 s (98 k-points, spin-polarised) to 16 s (900 k-points) on 4 vCPUs (Intel Xeon 6975P-C), summing to 48 s.", "r²SCAN relaxation, 2 runs (8 atoms): 14 s (432 k-points, 5 steps) and 20 s (900 k-points, 4 steps) on 4 vCPUs (Intel Xeon 6975P-C).", "r²SCAN single point with band energies (8 atoms, 432 k-points, bands at 150 k-points): 14 s on 4 vCPUs (AMD EPYC).", "r²SCAN single point with density of states (8 atoms, 243 k-points, 1,944-point k-mesh for the density of states): 14 s on 4 vCPUs (AMD EPYC).", "r²SCAN+SOC single point with density of states (8 atoms, 243 k-points, 1,944-point k-mesh for the density of states): 14 s on 16 vCPUs (AMD EPYC).", "Together these used 12 vCPU-minutes."]}}